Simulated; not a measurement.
{"formula": "TiRh4Ir", "space_group": "Cmmm", "property": "optical response and colour of a metal", "method": {"name": "r²SCAN", "program": "dft", "known_error": "In our tests on 21 metals, its reflectance near 633 nm missed the measured one by 4 percentage points in the median, but by 19 to 28 in copper, TiN and AuAl₂, and in an earlier test by 38 in VN."}, "notes": ["The spectrum is that of independent particles, without local fields or spin–orbit coupling. The free electrons' damping isn't calculated, but taken as 0.1 eV. The transitions between bands are smeared by 0.1 eV, and their lifetimes, which would smooth peaks and dips, are left out.", "A reflectance is a flat surface's at normal incidence, and the colour is that of its mirror reflection in daylight. They and ε are means over polarisations. The film is free-standing and has that mean ε, and the sunlight is AM1.5G. The sphere is far smaller than the wavelength, and a value for a range is a mean over photon energy. The dip is the lowest clear local minimum from 390 to 750 nm, and its place is only rough.", "The lowest plasmon is taken as the first energy at which ε₁ rises through zero with an ε₂ under 2, or under 5 if that zero is sharp. The strongest peak of energy loss can lie far higher. Over 8 eV ε₁ often grazes zero, so the plasmon can be many eV wide, and another zero could have counted. Its energy hasn't been tested against measurement."], "structure": {"cell": {"a": 3.814, "b": 11.508, "c": 3.819}, "sites": [["Ti", "2a", 0, 0, 0], ["Rh", "4i", 0, 0.3359, 0], ["Rh", "4j", 0, 0.166, 0.5], ["Ir", "2c", 0.5, 0, 0.5]], "relaxed_in": "r²SCAN", "starting_structure": "a calculated one from the Alexandria database"}, "values": {"unscreened_plasma_energy_of_free_electrons_eV": 5.33, "least_unscreened_plasma_energy_over_polarisations_eV": 4.32, "polarisation_of_plasmon_and_onset": "along a", "lowest_plasmon_eV": 9.69, "interband_onset_eV": null, "reflectance_percent": {"450 nm": 69, "550 nm": 68, "633 nm": 71, "650 nm": 71}, "permittivity_at_633_nm": {"ε1": -15, "ε2": 40}, "dip_in_reflectance": {"wavelength_nm": 520, "reflectance_percent": 68}, "interband_ε2": {"0.5 eV": 139, "0.75 eV": 95, "1 eV": 72, "1.25 eV": 63, "1.5 eV": 56, "2 eV": 38, "3 eV": 26, "5 eV": 6.1}, "plasmonic_quality_−ε1/ε2_at_633_nm": 0.36, "colour_CIELAB": {"L*": 86, "a*": 1, "b*": -1, "C*": 1}, "sunlight_absorbed_by_an_opaque_piece_percent": 27, "daylight_through_a_10_nm_film_percent": 10, "width_of_hyperbolic_range_eV": 0.0, "absorption_of_a_small_sphere_in_water_um2_per_um3": {"400 to 700 nm": 7.3, "700 to 1350 nm": 2.3}, "mean_interband_ε2_from_800_to_2500_nm": 80}, "ground_state": {"method": "r²SCAN", "program": "dft", "energy_above_hull_meV_per_atom": 19, "magnetic_order": "none"}, "notes_on_the_results": {"notes": ["The free electrons' plasma energy is 5.33 eV (6.0 along a, 4.3 along b and 5.6 along c). The plasmon is given for light polarised along a, where the crystal conducts best. With the transitions between bands, the lowest plasmon lies at 9.69 eV, where that polarisation's ε₁ rises through zero and ε₂, with the free electrons' part, is 1.6.", "For light polarised along a, the ε₂ of the transitions between bands is already over 1 at 0.3 eV, the lowest energy that is looked at, so no onset is given. A clear window, in which it stays under 1 just above the plasmon, is looked for only where the plasmon lies under 5 eV.", "At 633 nm, depending on the polarisation, it reflects 72% along a, 71% along b and 70% along c, a contrast of 3 points by the unrounded values.", "The absorption of a small sphere of it in water has no strong, clear peak between 0.5 and 5 eV, but rises to 61 μm² per μm³ by 5 eV. The sphere's plasmon needs ε₁ near −3.5 and a small ε₂."]}, "run_times": {"this_property": ["r²SCAN single point with independent-particle optics (6 atoms, 672 k-points, 336-point k-mesh for the optics, 107 bands, k·p interpolation between the k-points): 77 s on 4 vCPUs (AMD EPYC)."]}}